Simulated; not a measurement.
{"material": "amorphous SiO₂/largely crystalline HfO₂ with an oxide layer of 75% Al and 25% La", "family": "dipole layers between amorphous silica and largely crystalline hafnia", "design": {"dopant": "Al", "codopant": "La", "share": 25}, "added_cations_1e14_per_cm2": {"Al": 5.44, "La": 1.81}, "method": "Learned potentials made this structure. NEP89 quenched the two films, and PET-MAD relaxed them, and then, with every mass set to 25 u, melted the middle of the stack at 5000 K, held it at 3200 K for 4.5 ps, cooled it to 1400 K in 9 ps and then to 100 K, and relaxed it. r²SCAN at 500 eV (PAW, Γ point, dipole correction) then relaxed it for up to 12 steps, towards 0.12 eV/Å. Atoms tagged 0 stayed where the potentials put them, and those tagged 2 moved as one body. The undoped stacks' and crystalline oxides' values were calculated beforehand in the DFT code, with the same PAW files. A threshold shift is the vacuum step of a blank, which is the same stack with a layer of HfO₂, less this stack's.", "check_against_measurements": "This method missed its check: for six elements, differences between mean shifts were 0.32 V off, where 0.25 was allowed and predicting no change gives 0.44. That supports a large change's direction, and not its size. The other quantities are unchecked. Measured with Al alone, in other stacks: +40 mV for each 10¹⁴/cm² (Suarez-Segovia et al., IEEE Electron Device Letters), and +0.12 V for 0.56 nm of its oxide (Zheng et al., IEEE Transactions on Electron Devices, 2022).", "limits": "There is no silicon channel, gate metal or fixed charge, and the layer was put at the interface by hand. The potentials have no explicit long-range electrostatics. PET-MAD's energies favour large dipoles more than r²SCAN's do, so it probably exaggerates differences between layers. The slab's free faces can set its gap. The melt's height is fixed by an assumed volume for each oxide, which the added thickness mostly repeats.", "note": "This is one small glass. Its step scatters from glass to glass by 0.6 to 1.2 V, depending on the layer, so only the mean of many is a prediction. A state's shares are as the DFT code divides it among the atoms, and another division would give other shares.", "zero_of_the_shifts": "The blank only adds HfO₂ to HfO₂, which should shift nothing, yet its vacuum step lies 0.26 ± 0.05 V from that of the stack with no layer, for an unknown cause. So the zero of these shifts is unsure by about that much, and those from the blank were mostly more negative than the measured ones. This layer's mean shift is negative from the blank and positive from the stack with no layer, so the calculation doesn't show which way it moves a threshold.", "threshold_shift_of_all_cells_V": {"mean": -0.22, "standard_error": 0.081, "cells": 126, "mean_from_the_stack_with_no_layer": 0.052}, "r2SCAN": {"vacuum_step_hafnia_less_silica_eV": -1.6, "slab_gap_eV": 4.169, "highest_filled_state_shares": {"O": 0.94, "Si": 0.01, "Hf": 0.02, "Al": 0.02, "La": 0.01}, "lowest_empty_state_shares": {"O": 0.4, "Si": 0.0, "Hf": 0.6, "Al": 0.0, "La": 0.0}, "threshold_shift_V": 0.583, "largest_force_left_eV_per_angstrom": 0.062, "dopants": {"Al": {"effective_coordination_number": 4.03, "oxygen_bond_angstrom": 1.785, "share_of_its_oxygens_on_Si": 0.5, "share_of_its_oxygens_on_Hf": 0.5}, "La": {"effective_coordination_number": 4.96, "oxygen_bond_angstrom": 2.4, "share_of_its_oxygens_on_Si": 0.69, "share_of_its_oxygens_on_Hf": 0.23}}, "Si_O_Si_bridges": 39, "oxygens_on_one_Si": 18, "O_O_bonds": 0}, "structure_from_the_learned_potentials": {"cell_angstrom": [10.5, 10.5, 29.0], "elements": "O Si O O O Si Si Si Si O O Si O O O O Si O O O O O O Si O Si O O O O O Si O O O O Si O O Si O O Si O Si Si O O O Si Si Si Si O Si Si O Si O O O Si Si O O O O O O O O O O Hf O O O Hf Hf Hf O O O Hf O O O O Hf Hf Hf Hf O Hf Hf O O O O O Hf Hf O O O Hf Hf Hf O O O O O O O Hf O O O O O O O Hf O O Hf Hf Hf O O Hf O O O O Hf O O O O O O Hf O O O O O O Al O Al La Al O Al La Al O O Al O O", "tags": "10011101111111000001100011010111011110101011100001010001110100000111000122221112212121111111212211222121222122221112111221121212211122112211221211111111111111111111", "positions_angstrom": [[5.671, 8.731, 16.389], [4.524, 10.298, 5.949], [1.972, 4.996, 6.495], [3.174, 10.173, 10.089], [10.042, 1.534, 16.537], [7.247, 1.84, 13.638], [3.104, 3.962, 7.065], [1.633, 7.0, 15.094], [6.536, 8.043, 10.402], [0.9, 8.61, 10.288], [1.332, 7.989, 13.814], [4.439, 6.502, 14.414], [6.93, 9.311, 14.108], [8.108, 4.701, 11.159], [4.598, 0.019, 7.587], [3.506, 0.895, 5.285], [0.924, 6.164, 6.96], [7.426, 4.479, 6.342], [9.435, 8.549, 8.659], [0.549, 5.817, 15.148], [7.733, 8.81, 11.124], [1.912, 10.171, 6.89], [0.801, 6.593, 8.529], [9.848, 1.529, 6.293], [4.566, 8.095, 14.113], [0.725, 9.466, 13.557], [3.828, 8.836, 5.724], [1.628, 10.027, 12.29], [4.62, 3.964, 6.398], [0.706, 2.794, 11.387], [4.471, 5.823, 10.281], [10.463, 7.606, 9.463], [3.237, 8.404, 8.243], [7.761, 0.831, 12.453], [5.683, 7.524, 11.677], [3.968, 5.937, 12.92], [5.458, 9.204, 14.866], [7.57, 10.186, 7.542], [8.01, 5.752, 13.778], [2.565, 8.672, 6.769], [3.098, 7.867, 11.368], [9.697, 3.078, 6.7], [7.514, 4.677, 12.727], [7.133, 6.725, 9.563], [4.269, 6.772, 11.568], [2.15, 1.126, 6.168], [9.974, 0.565, 7.606], [9.91, 5.659, 6.576], [6.497, 2.114, 6.929], [4.648, 4.421, 9.497], [7.138, 0.727, 6.358], [2.23, 9.171, 11.012], [8.919, 4.444, 7.048], [8.658, 4.427, 8.666], [4.135, 9.626, 8.872], [8.322, 5.645, 9.844], [5.517, 8.966, 9.494], [0.765, 1.542, 15.491], [6.092, 4.233, 8.544], [4.588, 0.075, 14.891], [2.488, 2.455, 7.064], [8.942, 10.105, 8.424], [6.124, 3.7, 7.001], [1.508, 7.546, 6.286], [8.492, 1.073, 5.514], [9.602, 6.524, 10.3], [8.82, 0.423, 9.798], [3.587, 6.972, 18.035], [3.309, 4.565, 8.53], [6.03, 0.002, 5.413], [0.724, 1.404, 5.436], [5.953, 4.559, 12.526], [3.543, 2.715, 21.897], [5.293, 3.832, 22.178], [0.046, 5.242, 21.696], [5.286, 5.203, 23.647], [6.924, 7.091, 18.221], [7.267, 0.27, 19.483], [6.886, 5.557, 19.62], [7.046, 1.249, 23.287], [7.043, 10.492, 21.706], [7.634, 9.653, 17.901], [1.792, 10.452, 23.659], [4.121, 1.934, 15.068], [7.04, 7.966, 21.888], [0.62, 2.47, 14.192], [1.763, 9.328, 20.069], [10.444, 9.229, 18.083], [2.084, 2.952, 18.239], [3.404, 0.207, 19.581], [0.055, 5.291, 19.562], [3.568, 5.542, 19.584], [3.531, 5.243, 21.696], [8.5, 3.141, 18.016], [8.796, 3.83, 22.181], [8.79, 5.205, 23.648], [1.714, 6.553, 19.695], [5.247, 4.102, 20.044], [8.798, 10.453, 23.658], [5.293, 10.453, 23.661], [5.29, 9.083, 22.188], [1.82, 8.05, 18.245], [3.54, 10.491, 21.704], [5.066, 2.729, 16.445], [0.045, 2.716, 21.898], [3.536, 6.494, 23.282], [1.793, 3.833, 22.184], [0.008, 0.044, 19.593], [0.045, 10.493, 21.7], [0.039, 7.967, 21.891], [5.297, 2.396, 23.707], [1.785, 7.646, 23.711], [8.723, 4.032, 19.857], [3.582, 4.254, 18.031], [5.368, 9.7, 19.792], [3.544, 1.246, 23.287], [6.757, 4.295, 18.059], [5.207, 6.732, 19.929], [8.568, 4.684, 16.39], [1.796, 2.395, 23.715], [5.291, 7.643, 23.709], [0.852, 10.482, 14.864], [0.168, 3.829, 18.071], [7.038, 6.496, 23.277], [8.811, 6.536, 19.869], [7.036, 5.242, 21.692], [5.167, 8.185, 18.23], [8.791, 9.084, 22.184], [0.045, 1.244, 23.288], [3.982, 1.903, 18.799], [1.511, 8.012, 16.325], [8.771, 7.894, 18.391], [7.047, 2.717, 21.894], [8.786, 7.646, 23.708], [8.791, 9.316, 20.101], [1.839, 4.024, 20.04], [1.789, 9.084, 22.185], [3.538, 7.966, 21.897], [6.743, 1.919, 18.518], [3.262, 2.942, 13.24], [1.79, 5.204, 23.658], [8.794, 2.396, 23.714], [1.578, 1.264, 19.247], [0.039, 6.498, 23.281], [8.081, 3.173, 13.127], [3.063, 6.247, 15.206], [3.381, 9.464, 18.069], [8.596, 7.255, 16.166], [9.065, 1.367, 19.222], [4.562, 3.228, 10.582], [7.957, 9.573, 12.643], [7.601, 1.369, 15.107], [9.846, 5.913, 16.342], [8.734, 10.053, 15.825], [4.784, 3.312, 12.312], [10.404, 6.558, 17.912], [1.568, 2.805, 12.822], [9.145, 2.29, 10.874], [7.461, 5.928, 15.463], [9.603, 9.44, 13.353], [5.624, 2.148, 13.453], [5.285, 3.116, 18.234], [2.216, 1.985, 16.201], [5.72, 5.949, 15.214]]}, "structure_after_r2SCAN": {"cell_angstrom": [10.5, 10.5, 29.0], "elements": "O Si O O O Si Si Si Si O O Si O O O O Si O O O O O O Si O Si O O O O O Si O O O O Si O O Si O O Si O Si Si O O O Si Si Si Si O Si Si O Si O O O Si Si O O O O O O O O O O Hf O O O Hf Hf Hf O O O Hf O O O O Hf Hf Hf Hf O Hf Hf O O O O O Hf Hf O O O Hf Hf Hf O O O O O O O Hf O O O O O O O Hf O O Hf Hf Hf O O Hf O O O O Hf O O O O O O Hf O O O O O O Al O Al La Al O Al La Al O O Al O O", "tags": "10011101111111000001100011010111011110101011100001010001110100000111000122221112212121111111212211222121222122221112111221121212211122112211221211111111111111111111", "positions_angstrom": [[5.498, 8.552, 16.24], [4.524, 10.298, 5.949], [1.972, 4.996, 6.495], [3.17, 10.186, 10.072], [10.056, 1.356, 16.355], [7.25, 1.805, 13.635], [3.104, 3.962, 7.065], [1.51, 6.809, 14.899], [6.532, 8.007, 10.357], [0.909, 8.59, 10.269], [1.264, 7.794, 13.609], [4.343, 6.367, 14.288], [6.884, 9.209, 14.024], [8.122, 4.671, 11.136], [4.598, 0.019, 7.587], [3.506, 0.895, 5.285], [0.924, 6.164, 6.96], [7.426, 4.479, 6.342], [9.435, 8.549, 8.659], [0.435, 5.614, 14.943], [7.723, 8.797, 11.053], [1.912, 10.171, 6.89], [0.801, 6.593, 8.529], [9.848, 1.529, 6.293], [4.503, 7.95, 13.957], [0.706, 9.304, 13.449], [3.828, 8.836, 5.724], [1.65, 9.956, 12.264], [4.62, 3.964, 6.398], [0.756, 2.832, 11.232], [4.517, 5.825, 10.2], [10.455, 7.597, 9.458], [3.237, 8.404, 8.243], [7.808, 0.782, 12.488], [5.714, 7.458, 11.644], [3.914, 5.817, 12.782], [5.389, 9.061, 14.722], [7.57, 10.186, 7.542], [7.954, 5.744, 13.714], [2.565, 8.672, 6.769], [3.145, 7.852, 11.289], [9.697, 3.078, 6.7], [7.502, 4.637, 12.681], [7.144, 6.699, 9.519], [4.286, 6.734, 11.5], [2.15, 1.126, 6.168], [9.974, 0.565, 7.606], [9.91, 5.659, 6.576], [6.497, 2.114, 6.929], [4.656, 4.404, 9.468], [7.138, 0.727, 6.358], [2.252, 9.141, 10.967], [8.919, 4.444, 7.048], [8.658, 4.427, 8.666], [4.135, 9.626, 8.872], [8.33, 5.63, 9.834], [5.505, 8.943, 9.48], [0.756, 1.34, 15.293], [6.092, 4.233, 8.544], [4.531, -0.071, 14.696], [2.488, 2.455, 7.064], [8.942, 10.105, 8.424], [6.124, 3.7, 7.001], [1.508, 7.546, 6.286], [8.492, 1.073, 5.514], [9.6, 6.516, 10.302], [8.81, 0.41, 9.799], [3.373, 6.735, 17.833], [3.309, 4.565, 8.53], [6.03, 0.002, 5.413], [0.724, 1.404, 5.436], [5.95, 4.501, 12.461], [3.344, 2.474, 21.675], [5.094, 3.591, 21.957], [-0.153, 5.001, 21.475], [5.087, 4.962, 23.426], [6.735, 6.873, 18.005], [7.075, 0.045, 19.26], [6.707, 5.341, 19.405], [6.847, 1.008, 23.066], [6.844, 10.251, 21.484], [7.47, 9.449, 17.685], [1.593, 10.212, 23.438], [4.08, 1.788, 14.895], [6.841, 7.725, 21.667], [0.59, 2.209, 13.952], [1.557, 9.091, 19.848], [10.244, 9.035, 17.854], [1.894, 2.718, 18.019], [3.213, -0.026, 19.357], [-0.127, 5.055, 19.351], [3.366, 5.307, 19.371], [3.332, 5.002, 21.475], [8.303, 2.931, 17.795], [8.598, 3.59, 21.96], [8.591, 4.965, 23.427], [1.528, 6.32, 19.526], [5.058, 3.865, 19.826], [8.599, 10.212, 23.436], [5.094, 10.213, 23.44], [5.092, 8.843, 21.967], [1.615, 7.806, 18.058], [3.341, 10.25, 21.483], [4.974, 2.545, 16.303], [-0.154, 2.475, 21.677], [3.338, 6.253, 23.06], [1.594, 3.592, 21.963], [-0.182, -0.17, 19.374], [-0.154, 10.252, 21.479], [-0.16, 7.726, 21.67], [5.098, 2.155, 23.486], [1.586, 7.405, 23.49], [8.538, 3.793, 19.646], [3.388, 4.023, 17.826], [5.182, 9.465, 19.572], [3.345, 1.006, 23.066], [6.579, 4.087, 17.856], [5.013, 6.5, 19.717], [8.421, 4.552, 16.242], [1.597, 2.155, 23.493], [5.092, 7.402, 23.488], [0.866, 10.262, 14.781], [-0.012, 3.625, 17.86], [6.839, 6.255, 23.056], [8.625, 6.297, 19.641], [6.837, 5.001, 21.471], [4.953, 7.947, 18.036], [8.592, 8.843, 21.963], [-0.154, 1.004, 23.067], [3.793, 1.679, 18.617], [1.321, 7.812, 16.127], [8.585, 7.674, 18.18], [6.848, 2.476, 21.672], [8.588, 7.405, 23.487], [8.603, 9.093, 19.888], [1.649, 3.781, 19.827], [1.59, 8.843, 21.963], [3.34, 7.726, 21.676], [6.549, 1.715, 18.367], [3.252, 2.871, 13.146], [1.591, 4.963, 23.437], [8.595, 2.156, 23.493], [1.397, 1.021, 19.011], [-0.16, 6.257, 23.06], [8.072, 3.15, 13.128], [2.955, 6.099, 15.049], [3.184, 9.227, 17.861], [8.499, 7.116, 16.039], [8.885, 1.134, 18.941], [4.564, 3.196, 10.531], [7.942, 9.519, 12.583], [7.571, 1.344, 15.12], [9.736, 5.732, 16.148], [8.723, 9.925, 15.713], [4.782, 3.264, 12.256], [10.28, 6.359, 17.73], [1.582, 2.745, 12.68], [9.174, 2.272, 10.876], [7.328, 5.824, 15.374], [9.585, 9.313, 13.261], [5.632, 2.084, 13.375], [5.102, 2.905, 18.082], [2.176, 1.831, 15.998], [5.598, 5.8, 15.117]]}, "run_times": ["melt and quench of 2 cells with the learned potential PET-MAD, 64 runs (164 atoms): 3,128 to 5,920 s each on 4 vCPUs (AMD EPYC).", "r²SCAN relaxation, 128 runs (164 atoms): 128 to 1,549 s each on 16 vCPUs (AMD EPYC, Intel Xeon).", "HSE06 single point, 4 runs (164 atoms): 584 to 747 s each on 16 vCPUs (Intel Xeon)."]}